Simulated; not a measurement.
{"title": "Electromigration: the electrons' wind on Si as it jumps into a vacancy of PdSi", "method": "Plane-wave PAW DFT, at 570 eV with a Fermi–Dirac smearing of 0.1 eV and no spin–orbit coupling, in a cell of 128 sites at the cold lattice. r²SCAN relaxed this named jump's ends, from shaken starts, and its path, by a nudged elastic band of five images that also tried three routes to the side, and searched its start and top for lower electronic states. Other routes through the crystal weren't searched here. On a spline through that band, and with no further relaxation, 13 images gave self-consistent Hamiltonians on 4×4×4 k-points, which the program projected on s, p and d orbitals on 2×2×2. The highest energy is that of a parabola through the top three. The wind is from our own script, and not from that program. It sets each Hamiltonian into the infinite crystal, solves for the scattered waves at the Fermi level (broadened by 0.06 eV) to all orders, fills them as a current would with one relaxation time for all, and sums their work on the atom and its yielding neighbours. Between images it interpolates the Hamiltonians by a cubic, and takes more points of that wherever the force peaks. PBEsol, RPBE and LAK take the same path, scaled to each one's own volume of the crystal, and start from the same spin state. This is a jump in the bulk, whereas atoms in a thin line mostly move along its boundaries and faces. LAK's energies aren't given.", "our tests": "From cells of 64 sites to ones of 108 or 125, r²SCAN's K changed by 1 to 11% for the own atoms of Al, Cu and Mo, by 9 µΩ·cm (over half of a value near zero) for Rh's, and by 40% for Ni in NiAl. From about 100 sites to twice as many, it changed by 7% for that jump and by 4% for one of Al in CuAl2. Twice as many images changed it by 2% or less for Mn in Cu and Nb in Al3Nb, by 3 and 12 µΩ·cm (17% and nearly all, of values near zero) for Ir in IrAl and Rh in RhSi, and by 6 to 48% for Co in Cu, Rh, Ir, W and Co2Si, whose electronic state seems to switch on the way. A band of 11 images changed it by at most 5% in five crooked jumps, and twice the broadening raised Mo's by 11%. On unrelaxed jumps in PBEsol, a rough second route through the program's own linear response gave the force at the top within about 15% in Cu and Al and 35% in Mo. The single relaxation time is untested, and matters most where electrons and holes nearly cancel.", "lab check": "This method missed its lab check. Against 14 firmly measured effective charges times resistivities, nearly all in noble or simple metals, the main method had the wrong sign in 1 (sodium, whose cold cell distorted), and erred by a factor of 1.7 on average, with a wrong sign counted as tenfold. Against 14 less certain ones it had the wrong sign in 4, and the factor was 3.3. In transition metals its sign was wrong in 3 of 4. Most measurements include the direct force, and laboratories differ severalfold. We found none for Ru, Mo, Rh, Ir, W or a compound.", "host": {"formula": "PdSi", "structure": "MnP type", "space group": "Pnma (62)", "a, b and c in r²SCAN, Å": [5.583, 3.447, 6.136]}, "jump": {"sites": "from the Si site to another", "length, Å": 3.61, "in units of a, b and c": [0.15, -0.5, -0.5], "its path, in r²SCAN": "With its copies this jump leads only within layers. By itself it then carries matter only that way, so K along the jump needn't be that of the drift. The path bends 0.7 Å off the straight line."}, "result": {"about": "K is the current's work over the whole jump, divided by the jump's length, the charge e and the current density. It's negative where the atom is pushed along the electrons' flow, towards the anode, and K over the metal's resistivity is the wind's part of this jump's effective charge Z*. The field's direct force isn't in it. An element's measured Z* combines all the jumps that carry it through the crystal, and a solute's also has the flow of vacancies around it.", "the wind's coefficient K, in µΩ·cm, for a current along the jump": {"r²SCAN": -127, "PBEsol": -110, "RPBE": -127, "LAK": -155}, "K with the Fermi level 0.05 eV lower and higher, in r²SCAN": [-128, -127], "direction": "As calculated, with the current along the jump, the wind pushes it along the electrons' flow in each method, and their range is 35% of their mean. K's real sign may be the opposite, since this method often had the wrong sign against the few, uncertain measurements in transition metals.", "K for other currents, over the jump's length in their direction, in r²SCAN": {"along b": -272, "along c": -73}, "the size of its mean force at 10 MA/cm², in r²SCAN, eV/µm": 0.13, "the highest energy over the start, with no current, eV": {"r²SCAN": 1.09, "PBEsol": 1.24, "RPBE": 1.01}, "rates": {"about": "The common logarithm of (kT/h) exp(−E/kT), per second, for this jump once the vacancy is there, with the highest energy as E. The prefactor is assumed, so it may be a power of ten or two off. In our tests, larger cells changed such barriers by up to 7%, or by up to about 2.5 powers of ten at 105 °C.", "105 °C": {"r²SCAN": -1.6, "PBEsol": -3.6, "RPBE": -0.6}, "400 °C": {"r²SCAN": 5.0, "PBEsol": 3.9, "RPBE": 5.6}}}, "along the path, in r²SCAN": {"the atom's progress along the jump at each image, Å": [0.05, 0.31, 0.58, 0.87, 1.18, 1.5, 1.82, 2.12, 2.43, 2.74, 3.04, 3.3, 3.55], "energy at each image, eV": [0.0, 0.23, 0.66, 1.0, 1.09, 1.06, 1.03, 1.02, 0.98, 0.78, 0.43, 0.14, 0.0], "K in each stretch between images, µΩ·cm": [-8, -69, -206, -259, -203, -154, -141, -158, -140, -80, -52, -58], "its nearest atoms in r²SCAN, Å": {"at the start": ["1 Pd at 2.42", "2 Pd at 2.48", "1 Pd at 2.50", "1 Pd at 2.58", "1 Pd at 2.62", "1 Si at 2.73", "1 Si at 2.77"], "at the top": ["1 Pd at 2.34", "1 Si at 2.35", "2 Pd at 2.37", "1 Pd at 2.51", "1 Si at 2.53"]}, "the whole defect's resistivity, µΩ·cm per at.%": {"by our script, with Ziman's formula, along the jump": {"at the start": 19.0, "at the middle image": 28.3}, "at the start, as a mean over directions": {"by that formula": 16.3, "by the program's own solver, in r²SCAN": 16.4}}}, "series": ["The electrons' wind on the host atoms in conductors for wiring"], "structures, in r²SCAN": {"crystal": {"primitive vectors, Å": [[0.0, -3.4474, 0.0], [-5.5831, 0.0, 0.0], [0.0, 0.0, -6.136]], "atoms, Å": ["Si -4.6011 -2.5855 -2.626", "Si -0.982 -0.8618 -3.51", "Si -1.8096 -2.5855 -0.442", "Si -3.7735 -0.8618 -5.6939", "Pd -5.5667 -2.5855 -4.9632", "Pd -0.0164 -0.8618 -1.1728", "Pd -2.7752 -2.5855 -4.2407", "Pd -2.8079 -0.8618 -1.8952"], "supercell, in primitive vectors": [[-2, 2, 0], [-2, -2, 0], [-2, 0, 2]]}, "the jump's two sites, Å": [[-4.6011, -2.5855, -2.626], [-3.7735, -4.3092, -5.6939]], "the atom and its nearest at the start, from its first site": ["Si 0.013 -0.023 -0.047", "Pd 1.882 0.006 -1.584", "Pd -1.002 -1.726 1.444", "Pd -0.976 0.047 -2.322", "Pd -0.995 1.71 1.451", "Pd 1.786 -1.726 0.729", "Pd 1.786 1.734 0.757", "Si -1.924 -1.726 -0.949", "Si -1.97 1.719 -0.885", "Si 0.013 -3.428 -0.048", "Si 0.001 3.436 0", "Si 0.835 1.633 -3.061", "Si 2.792 -0.003 2.18", "Si -2.786 -0.007 2.175", "Si 0.822 -1.724 3.054", "Si 0.817 1.714 3.076", "Pd -0.969 -0.006 3.803", "Si 3.59 -1.726 -0.908", "Si 3.594 1.705 -0.889", "Pd -3.775 -0.001 -1.621"], "the atom and its nearest at the top, from its first site": ["Si 0.106 -1.138 -0.721", "Pd 1.925 0.034 -1.614", "Si -2.159 -1.692 -1.034", "Pd -1.013 0.116 -2.392", "Pd 1.868 -1.701 0.763", "Pd -0.995 -1.798 1.432", "Si 0.008 -3.567 -0.019", "Pd 1.864 -3.4 -1.571", "Pd -0.985 -3.46 -2.316", "Si -1.928 1.727 -0.848", "Si 3.67 -1.698 -0.885", "Pd 1.816 1.784 0.765", "Si 0.837 1.649 -3.081", "Pd -1.064 1.761 1.493", "Si 0.812 -1.706 3.051", "Si 2.782 0.036 2.173", "Pd -1.019 -1.722 -4.703", "Pd -3.806 0.055 -1.634", "Si -2.744 -0.016 2.145", "Pd -3.812 -1.72 0.717", "Si 2.737 -0.039 -3.938"]}, "run_times": ["r²SCAN relaxation of the perfect crystal (8 atoms): 34 s on 8 vCPUs (AMD EPYC).", "r²SCAN relaxations and nudged elastic band in the DFT code (127 atoms): 5,599 s on 16 vCPUs (AMD EPYC).", "r²SCAN single points along a jump, with their models in local orbitals, in the DFT code (127 atoms): 9,915 s on 32 vCPUs (AMD EPYC 9755).", "PBEsol stresses of the perfect crystal, for its volume, in the DFT code (8 atoms): 67 s on 8 vCPUs (Intel Xeon).", "PBEsol single points along a jump, with their models in local orbitals, in the DFT code (127 atoms): 4,403 s on 32 vCPUs (AMD EPYC).", "RPBE stresses of the perfect crystal, for its volume, in the DFT code (8 atoms): 67 s on 8 vCPUs (Intel Xeon).", "RPBE single points along a jump, with their models in local orbitals, in the DFT code (127 atoms): 11,172 s on 32 vCPUs (AMD EPYC 9755).", "LAK stresses of the perfect crystal, for its volume, in the DFT code (8 atoms): 85 s on 8 vCPUs (AMD EPYC).", "LAK single points along a jump, with their models in local orbitals, in the DFT code (127 atoms): 11,859 s on 32 vCPUs (AMD EPYC 9755).", "r²SCAN residual resistivity in the DFT code (127 atoms): 479 s on 16 vCPUs (AMD EPYC)."]}